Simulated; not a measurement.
{"formula": "BaCa2CdCl8", "space_group": "P2/m", "property": "band gap", "method": {"name": "HSE06, without phonons or spin–orbit coupling, but for the values that name the coupling", "program": "dft"}, "notes": ["HSE06's band edges were sought on its k-mesh, at points where the ground state's bands lie at or near their edges, and where its own levels pointed to a narrower gap. So a place that symmetry doesn't fix is usually taken from those bands, and is only rough.", "Coordinates of k are in the reciprocal axes of the conventional cell."], "structure": {"cell": {"a": 6.304, "b": 8.474, "c": 6.448, "beta": 90.72}, "sites": [["Ba", "1a", 0, 0, 0], ["Ca", "2l", 0.5, 0.2626, 0.5], ["Cd", "1b", 0, 0.5, 0], ["Cl", "2m", 0.2691, 0, 0.6181], ["Cl", "2n", 0.2531, 0.5, 0.6616], ["Cl", "4o", 0.2495, 0.2821, 0.154]], "relaxed_in": "r²SCAN+rVV10", "starting_structure": "a calculated one from the Alexandria database"}, "values": {"band_gap_eV": 5.54, "gap_type": "indirect, but nearly direct", "valence_top_at": "near k = (0.13, 0.5, 0.27)", "conduction_bottom_at": "Γ", "least_direct_gap_eV": 5.56, "least_direct_gap_at": "Γ", "band_gap_with_spin_orbit_eV": 5.54}, "ground_state": {"method": "r²SCAN+rVV10", "program": "dft", "energy_above_hull_meV_per_atom": 67, "band_gap_eV": 4.67, "magnetic_order": "none"}, "notes_on_the_results": {"notes": ["Spin–orbit coupling doesn't change the gap in r²SCAN on this structure, and so is taken not to change HSE06's."], "on_the_method": {"known_error": "In our tests on ten ionic halides to which it gave 4 to 6 eV, HSE06 was 1.1 to 2.6 eV narrower than the measured band gap."}}, "run_times": {"this_property": ["HSE06 single point with band energies (12 atoms, 20 k-points, bands at 10 k-points): 33 s on 16 vCPUs (Intel Xeon).", "r²SCAN single point, 2 runs (12 atoms): 22 s (36 k-points) and 41 s (108 k-points) on 4 vCPUs (Intel Xeon).", "r²SCAN single point with band energies (12 atoms, 36 k-points, bands at 89 k-points): 14 s on 16 vCPUs (Intel Xeon).", "r²SCAN single point with band energies (12 atoms, 36 k-points, bands at 36 k-points): 32 s on 4 vCPUs (Intel Xeon).", "r²SCAN+SOC single point with band energies (12 atoms, 36 k-points, with a search for the band edges over many further k-points): 28 s on 16 vCPUs (Intel Xeon).", "Together these used 26 vCPU-minutes.", "Of these, the runs added for a study of the band edges with spin–orbit coupling (methods run: r²SCAN, r²SCAN+SOC) used 18 vCPU-minutes.", "A calculation may also rest on runs that weren't added for it."]}}